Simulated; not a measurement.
{"formula": "Ti2Ni2AlBi", "space_group": "I-42d", "property": "point defect", "of": {"defect": "Sb on Bi's site"}, "method": {"name": "HSE06 supercell at one k-point, with the atoms held where r²SCAN left them after a search in PBEsol, and corrected for its size", "program": "VASP 6.6.1, with our DFT code for the band gap and the permittivities, and pydefect 0.10.1 for the correction"}, "notes": ["VASP then ran HSE06 on one of the defect's structures and on the perfect cell, with the atoms held. Those are the states that were stable in r²SCAN or might become so, and the hybrid hasn't tested any other charge. The valence-band top is the perfect cell's highest level, moved by r²SCAN's step from its k-point to the true top, and the gap of 0.7 eV is HSE06's by our DFT code. These values leave out spin–orbit coupling, which hardly changes the ground state's gap.", "An electron that might trap itself beside it wasn't sought. Only the nearest neighbours are listed, so longer bonds may be left out.", "The remaining notes are on the crystal's structure and ground state.", "Without spin–orbit coupling, the gap in r²SCAN of a compound of Pb, Bi or Po can be far wider than the real one, as it is in PbTe and Bi₂Te₃."], "values": {"host_band_gap_eV": 0.66, "stable_charges": [0], "transition_levels": []}, "structure": {"cell": {"a": 5.872, "c": 11.739}, "sites": [["Ti", "8c", 0, 0, 0.2409], ["Ni", "8d", 0.2318, 0.25, 0.125], ["Al", "4a", 0, 0, 0], ["Bi", "4b", 0, 0, 0.5]], "relaxed_in": "r²SCAN", "starting_structure": "a calculated one from the Open Quantum Materials Database"}, "ground_state": {"method": "r²SCAN", "program": "our DFT code", "energy_above_hull_meV_per_atom": 49, "magnetic_order": "none"}, "notes_on_the_results": {"notes": ["Charges from +2 to −2 were calculated, in a supercell of 60 atoms whose images lie 11.0 Å apart. There, at one mean-value k-point, away from Γ, VASP relaxed 15 defect structures with PBEsol, and then, with r²SCAN, the best at each charge that the defect held. A relaxation stops, often at its first step in the second functional, once it is predicted to gain under 4 meV more in the first or 8 meV in the second, and that gain is counted. One that runs out of steps may have up to 50 meV left. The size correction (after Kumagai and Oba) uses a static permittivity of 30.", "The defect is neutral at every Fermi level, with no level found in the gap. No positive state was found to be stable in the gap. No negative state was found to be stable in the gap.", "Counting from the valence-band top, the study from r²SCAN's energies, in the same gap, has no level in the gap.", "At a charge of 0, it has 4 Ni at 2.55 Å and 6 Ti at 2.91 to 3.02 Å, where Bi had 4 Ni at 2.61 Å and 6 Ti at 2.94 to 3.04 Å."], "on_the_method": {"known_error": "This sort of defect wasn't checked systematically, but donors' levels deeper than 0.1 eV were 0.3 eV from measured ones on average, and anion vacancies' 0.5 eV."}}, "run_times": {"this_property": ["Our DFT code, r²SCAN single point (12 atoms, 75 k-points): 6 s on 4 vCPUs (AMD EPYC).", "Our DFT code, HSE06 single point with band energies (12 atoms, 75 k-points, bands at 3 k-points): 64 s on 16 vCPUs (AMD EPYC).", "Our DFT code, r²SCAN single point with band energies (12 atoms, 5×5×5 k-mesh, bands at 4 k-points): 17 s on 4 vCPUs (Intel Xeon).", "Our DFT code, r²SCAN DFPT Γ-point phonons, permittivity and Born charges with their ground state (12 atoms, 200 k-points, further k-points of its own for the field's response): 92 s on 16 vCPUs (AMD EPYC).", "pydefect, finite-size charge corrections, 12 runs: 2 to 3 s each on 4 vCPUs (AMD EPYC), summing to 28 s.", "Its runs, timed or not, include those on the perfect crystal, and the semilocal search for the defect's structures."]}}